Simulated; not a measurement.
{"material": "amorphous SiO₂/largely crystalline HfO₂ with an oxide layer of 75% Ta and 25% Y", "family": "dipole layers between amorphous silica and largely crystalline hafnia", "design": {"dopant": "Ta", "codopant": "Y", "share": 25}, "added_cations_1e14_per_cm2": {"Ta": 5.44, "Y": 1.81}, "method": "Learned potentials made this structure. NEP89 quenched the two films, and PET-MAD relaxed them, and then, with every mass set to 25 u, melted the middle of the stack at 5000 K, held it at 3200 K for 4.5 ps, cooled it to 1400 K in 9 ps and then to 100 K, and relaxed it. r²SCAN at 500 eV (PAW, Γ point, dipole correction) then relaxed it for up to 12 steps, towards 0.12 eV/Å. Atoms tagged 0 stayed where the potentials put them, and those tagged 2 moved as one body. The undoped stacks' and crystalline oxides' values were calculated beforehand in the DFT code, with the same PAW files. A threshold shift is the vacuum step of a blank, which is the same stack with a layer of HfO₂, less this stack's.", "check_against_measurements": "This method missed its check: for six elements, differences between mean shifts were 0.32 V off, where 0.25 was allowed and predicting no change gives 0.44. That supports a large change's direction, and not its size. The other quantities are unchecked. Measured with Y alone, in other stacks: −0.14 V for 0.1 nm of its oxide, and −0.22 V for 0.7 nm (Zheng et al., IEEE Transactions on Electron Devices, 2022).", "limits": "There is no silicon channel, gate metal or fixed charge, and the layer was put at the interface by hand. The potentials have no explicit long-range electrostatics. PET-MAD's energies favour large dipoles more than r²SCAN's do, so it probably exaggerates differences between layers. The slab's free faces can set its gap. The melt's height is fixed by an assumed volume for each oxide, which the added thickness mostly repeats.", "note": "This is one small glass. Its step scatters from glass to glass by 0.6 to 1.2 V, depending on the layer, so only the mean of many is a prediction. A state's shares are as the DFT code divides it among the atoms, and another division would give other shares.", "zero_of_the_shifts": "The blank only adds HfO₂ to HfO₂, which should shift nothing, yet its vacuum step lies 0.26 ± 0.05 V from that of the stack with no layer, for an unknown cause. So the zero of these shifts is unsure by about that much, and those from the blank were mostly more negative than the measured ones. This layer's mean shift is negative from the blank and positive from the stack with no layer, so the calculation doesn't show which way it moves a threshold.", "threshold_shift_of_all_cells_V": {"mean": -0.207, "standard_error": 0.069, "cells": 126, "mean_from_the_stack_with_no_layer": 0.056}, "r2SCAN": {"vacuum_step_hafnia_less_silica_eV": -2.322, "slab_gap_eV": 3.327, "highest_filled_state_shares": {"O": 0.95, "Si": 0.03, "Hf": 0.0, "Ta": 0.01, "Y": 0.01}, "lowest_empty_state_shares": {"O": 0.36, "Si": 0.0, "Hf": 0.19, "Ta": 0.45, "Y": 0.0}, "threshold_shift_V": 0.378, "largest_force_left_eV_per_angstrom": 0.079, "dopants": {"Ta": {"effective_coordination_number": 4.52, "oxygen_bond_angstrom": 1.911, "share_of_its_oxygens_on_Si": 0.08, "share_of_its_oxygens_on_Hf": 0.71}, "Y": {"effective_coordination_number": 5.07, "oxygen_bond_angstrom": 2.222, "share_of_its_oxygens_on_Si": 0.44, "share_of_its_oxygens_on_Hf": 0.22}}, "Si_O_Si_bridges": 44, "oxygens_on_one_Si": 8, "O_O_bonds": 0}, "structure_from_the_learned_potentials": {"cell_angstrom": [10.5, 10.5, 30.0], "elements": "O O O O O Si Si O Si Si Si Si O O O O O O Si O O O Si O Si Si O Si Si O O O O O O Si O O O O Si O O O O Si Si Si O O O Si Si Si O O O O O O O Si O O O Si O O Si Si O O Hf Hf O Hf Hf O Hf O O O O O Hf O O O O Hf O O Hf Hf Hf Hf Hf O Hf O O Hf Hf O O O O O O O O Hf O O Hf O Hf O O O O O Hf O O Hf O O O O O Hf O O O O Hf O Hf O O O Hf O O O O O O O Ta O Ta O Ta Ta Y O O O O Y O O O O Ta Ta O O", "tags": "11100010101011010011110001001100010111001110101101010011110111000111000021212112221112111112212111112221211122222222222121111112212221112112122211111111111111111111111111", "positions_angstrom": [[7.183, 0.839, 9.689], [1.215, 7.907, 9.781], [10.424, 8.699, 12.381], [3.056, 2.138, 5.431], [9.836, 2.84, 7.724], [6.588, 8.017, 8.68], [9.599, 7.305, 12.348], [6.633, 6.939, 7.476], [2.759, 8.228, 9.451], [5.746, 5.693, 6.988], [7.515, 3.978, 12.722], [9.728, 3.36, 6.169], [9.047, 10.08, 10.739], [1.873, 5.594, 10.917], [7.892, 8.933, 8.526], [2.814, 0.688, 11.244], [4.562, 0.267, 6.598], [6.863, 2.815, 7.664], [6.778, 6.798, 11.624], [1.578, 3.037, 11.484], [7.345, 2.605, 11.831], [6.522, 7.274, 10.098], [1.737, 2.535, 6.264], [1.404, 1.349, 7.341], [3.181, 6.99, 6.844], [0.74, 6.37, 10.08], [0.522, 5.616, 8.673], [4.098, 9.515, 7.465], [9.742, 10.138, 12.188], [4.181, 9.513, 12.911], [2.936, 9.624, 8.616], [5.341, 8.984, 8.354], [10.031, 4.957, 6.294], [0.428, 0.729, 12.248], [1.696, 6.51, 6.442], [1.402, 1.493, 11.187], [3.629, 8.156, 10.79], [1.538, 1.204, 17.294], [3.284, 7.019, 8.478], [5.412, 4.876, 8.35], [4.005, 0.532, 12.354], [0.644, 1.468, 9.781], [7.107, 5.224, 11.74], [1.871, 3.975, 7.033], [5.45, 7.198, 12.457], [6.883, 3.196, 6.069], [10.419, 3.933, 14.049], [2.104, 4.46, 12.052], [3.531, 8.483, 6.342], [1.191, 4.727, 13.37], [0.426, 2.668, 5.309], [4.072, 8.01, 12.315], [5.512, 3.273, 8.464], [0.095, 1.511, 8.296], [9.911, 6.461, 10.99], [8.006, 7.634, 12.27], [9.999, 6.638, 13.729], [10.091, 4.559, 15.511], [6.562, 4.777, 5.939], [5.435, 0.86, 11.688], [8.718, 10.387, 13.466], [8.384, 10.304, 9.282], [9.449, 0.382, 8.198], [4.343, 6.039, 6.264], [8.344, 2.953, 5.461], [6.426, 1.76, 10.803], [5.518, 2.815, 9.982], [4.53, 5.713, 15.11], [0.892, 5.282, 7.134], [4.426, 1.811, 6.222], [4.299, 2.592, 7.645], [5.72, 2.302, 5.374], [7.359, 1.792, 24.261], [3.971, 2.929, 20.533], [2.106, 0.648, 24.681], [0.162, 8.345, 20.529], [3.859, 1.798, 24.261], [5.561, 9.646, 21.07], [0.339, 2.578, 20.663], [2.103, 5.902, 24.689], [0.356, 3.052, 22.682], [9.106, 8.342, 24.63], [5.717, 7.174, 20.472], [9.074, 9.502, 21.044], [6.563, 2.132, 17.699], [5.611, 0.648, 24.684], [10.14, 0.579, 15.878], [8.402, 2.676, 18.487], [4.106, 4.069, 18.844], [7.586, 3.037, 20.527], [7.998, 1.048, 16.719], [0.354, 5.577, 22.874], [3.854, 7.052, 24.258], [2.022, 0.056, 18.942], [9.107, 9.709, 23.152], [5.36, 5.59, 19.297], [7.26, 8.655, 20.5], [5.532, 4.25, 21.043], [9.199, 5.548, 19.339], [8.74, 7.266, 20.082], [9.104, 5.9, 24.691], [0.356, 1.795, 24.262], [5.608, 9.713, 23.156], [9.029, 1.796, 20.915], [5.606, 5.904, 24.688], [2.109, 9.097, 20.966], [9.361, 8.563, 15.769], [10.087, 0.25, 18.737], [7.359, 0.327, 22.863], [5.606, 3.09, 24.636], [9.107, 3.086, 24.644], [2.106, 9.716, 23.152], [2.103, 8.343, 24.624], [0.355, 8.303, 22.672], [7.357, 7.049, 24.261], [0.355, 0.33, 22.866], [9.106, 4.459, 23.169], [7.366, 3.05, 22.682], [5.602, 8.344, 24.63], [0.441, 3.016, 18.603], [3.857, 8.304, 22.672], [5.793, 6.406, 17.521], [2.506, 3.093, 17.738], [2.167, 3.764, 20.954], [1.434, 0.987, 20.559], [9.712, 6.508, 15.661], [10.084, 6.25, 17.712], [7.361, 8.299, 22.674], [3.855, 5.576, 22.875], [6.052, 3.701, 16.644], [3.86, 0.33, 22.868], [5.606, 4.464, 23.166], [2.108, 3.089, 24.636], [5.234, 0.736, 17.094], [9.302, 4.344, 20.96], [7.299, 4.872, 19.252], [0.354, 7.051, 24.258], [6.759, 9.431, 15.809], [4.002, 8.411, 20.469], [9.105, 0.643, 24.682], [6.726, 9.125, 18.609], [7.358, 5.576, 22.875], [2.103, 4.462, 23.165], [3.858, 3.052, 22.679], [0.664, 6.398, 19.994], [0.388, 2.443, 14.274], [3.048, 2.897, 15.894], [9.077, 4.022, 13.109], [1.493, 7.088, 16.229], [6.524, 4.02, 14.025], [1.598, 6.669, 18.282], [3.358, 6.826, 19.231], [5.498, 9.427, 17.218], [1.097, 8.623, 18.687], [6.143, 5.457, 15.93], [8.56, 10.109, 15.342], [1.807, 1.16, 14.998], [3.642, 4.362, 12.419], [3.854, 9.517, 18.773], [3.0, 7.301, 13.32], [6.031, 2.072, 19.657], [4.338, 3.56, 14.178], [3.646, 1.468, 13.619], [2.002, 5.008, 17.695], [3.322, 1.712, 19.059], [7.734, 6.301, 15.48], [2.778, 7.891, 15.11], [9.87, 1.559, 17.582], [4.206, 8.394, 16.212], [1.995, 9.463, 14.868]]}, "structure_after_r2SCAN": {"cell_angstrom": [10.5, 10.5, 30.0], "elements": "O O O O O Si Si O Si Si Si Si O O O O O O Si O O O Si O Si Si O Si Si O O O O O O Si O O O O Si O O O O Si Si Si O O O Si Si Si O O O O O O O Si O O O Si O O Si Si O O Hf Hf O Hf Hf O Hf O O O O O Hf O O O O Hf O O Hf Hf Hf Hf Hf O Hf O O Hf Hf O O O O O O O O Hf O O Hf O Hf O O O O O Hf O O Hf O O O O O Hf O O O O Hf O Hf O O O Hf O O O O O O O Ta O Ta O Ta Ta Y O O O O Y O O O O Ta Ta O O", "tags": "11100010101011010011110001001100010111001110101101010011110111000111000021212112221112111112212111112221211122222222222121111112212221112112122211111111111111111111111111", "positions_angstrom": [[7.215, 0.835, 9.718], [1.237, 7.886, 9.808], [10.489, 8.652, 12.34], [3.056, 2.138, 5.431], [9.836, 2.84, 7.724], [6.588, 8.017, 8.68], [9.661, 7.259, 12.361], [6.633, 6.939, 7.476], [2.773, 8.227, 9.452], [5.746, 5.693, 6.988], [7.536, 3.973, 12.728], [9.728, 3.36, 6.169], [9.074, 10.039, 10.735], [1.965, 5.553, 10.862], [7.892, 8.933, 8.526], [2.855, 0.661, 11.217], [4.562, 0.267, 6.598], [6.863, 2.815, 7.664], [6.812, 6.79, 11.624], [1.634, 3.005, 11.468], [7.37, 2.597, 11.849], [6.555, 7.273, 10.103], [1.737, 2.535, 6.264], [1.404, 1.349, 7.341], [3.181, 6.99, 6.844], [0.794, 6.337, 10.082], [0.522, 5.616, 8.673], [4.098, 9.515, 7.465], [9.792, 10.086, 12.169], [4.202, 9.5, 12.912], [2.936, 9.624, 8.616], [5.341, 8.984, 8.354], [10.031, 4.957, 6.294], [0.478, 0.68, 12.229], [1.696, 6.51, 6.442], [1.438, 1.464, 11.169], [3.661, 8.152, 10.784], [1.555, 1.132, 17.321], [3.284, 7.019, 8.478], [5.412, 4.876, 8.35], [4.026, 0.516, 12.347], [0.649, 1.458, 9.782], [7.108, 5.21, 11.75], [1.871, 3.975, 7.033], [5.495, 7.216, 12.459], [6.883, 3.196, 6.069], [10.474, 3.929, 14.01], [2.162, 4.431, 12.014], [3.531, 8.483, 6.342], [1.223, 4.738, 13.306], [0.426, 2.668, 5.309], [4.101, 7.998, 12.307], [5.512, 3.273, 8.464], [0.095, 1.511, 8.296], [9.992, 6.373, 11.039], [8.067, 7.579, 12.279], [10.058, 6.654, 13.774], [10.199, 4.534, 15.493], [6.562, 4.777, 5.939], [5.462, 0.863, 11.71], [8.784, 10.311, 13.466], [8.398, 10.292, 9.283], [9.449, 0.382, 8.198], [4.343, 6.039, 6.264], [8.344, 2.953, 5.461], [6.449, 1.763, 10.81], [5.537, 2.813, 9.989], [4.586, 5.662, 15.124], [0.892, 5.282, 7.134], [4.426, 1.811, 6.222], [4.299, 2.592, 7.645], [5.72, 2.302, 5.374], [7.394, 1.695, 24.284], [3.996, 2.848, 20.544], [2.141, 0.551, 24.703], [0.195, 8.26, 20.546], [3.894, 1.702, 24.283], [5.595, 9.561, 21.094], [0.372, 2.513, 20.685], [2.138, 5.805, 24.711], [0.391, 2.955, 22.705], [9.141, 8.244, 24.653], [5.756, 7.098, 20.479], [9.105, 9.418, 21.07], [6.59, 2.031, 17.717], [5.646, 0.551, 24.707], [10.151, 0.604, 15.855], [8.42, 2.593, 18.51], [4.122, 3.997, 18.875], [7.617, 2.962, 20.543], [8.023, 0.924, 16.776], [0.389, 5.48, 22.896], [3.889, 6.955, 24.281], [2.066, -0.017, 18.964], [9.142, 9.612, 23.174], [5.4, 5.51, 19.316], [7.293, 8.579, 20.508], [5.561, 4.161, 21.067], [9.239, 5.476, 19.366], [8.771, 7.192, 20.097], [9.139, 5.803, 24.714], [0.391, 1.698, 24.284], [5.643, 9.616, 23.178], [9.066, 1.728, 20.939], [5.641, 5.807, 24.71], [2.15, 9.032, 20.993], [9.432, 8.533, 15.845], [10.11, 0.159, 18.771], [7.394, 0.23, 22.886], [5.641, 2.993, 24.658], [9.142, 2.99, 24.666], [2.14, 9.618, 23.175], [2.138, 8.246, 24.647], [0.39, 8.206, 22.694], [7.392, 6.952, 24.283], [0.39, 0.233, 22.888], [9.141, 4.362, 23.192], [7.401, 2.952, 22.705], [5.638, 8.247, 24.653], [0.456, 2.945, 18.624], [3.892, 8.207, 22.695], [5.828, 6.286, 17.534], [2.53, 3.017, 17.755], [2.199, 3.693, 20.985], [1.481, 0.93, 20.571], [9.77, 6.461, 15.695], [10.122, 6.196, 17.743], [7.396, 8.202, 22.697], [3.89, 5.479, 22.898], [6.084, 3.602, 16.66], [3.895, 0.233, 22.891], [5.641, 4.367, 23.188], [2.143, 2.992, 24.658], [5.254, 0.652, 17.09], [9.342, 4.266, 20.982], [7.342, 4.802, 19.284], [0.39, 6.954, 24.28], [6.806, 9.354, 15.796], [4.037, 8.334, 20.478], [9.14, 0.546, 24.704], [6.761, 9.045, 18.616], [7.393, 5.479, 22.897], [2.138, 4.365, 23.187], [3.893, 2.955, 22.701], [0.704, 6.331, 20.016], [0.451, 2.433, 14.185], [3.05, 2.843, 15.907], [9.093, 4.049, 13.126], [1.555, 7.034, 16.269], [6.554, 4.0, 14.045], [1.642, 6.603, 18.295], [3.394, 6.754, 19.249], [5.551, 9.348, 17.205], [1.135, 8.553, 18.72], [6.2, 5.357, 15.924], [8.609, 10.043, 15.347], [1.807, 1.127, 14.992], [3.691, 4.324, 12.424], [3.895, 9.439, 18.794], [3.031, 7.276, 13.304], [6.068, 1.992, 19.67], [4.343, 3.52, 14.191], [3.644, 1.44, 13.615], [2.022, 4.926, 17.745], [3.372, 1.63, 19.063], [7.806, 6.219, 15.556], [2.814, 7.836, 15.106], [9.889, 1.473, 17.625], [4.24, 8.328, 16.218], [2.029, 9.415, 14.907]]}, "run_times": ["melt and quench of 2 cells with the learned potential PET-MAD, 64 runs (170 atoms): 2,291 to 6,774 s each on 4 vCPUs (AMD EPYC, Intel Xeon).", "r²SCAN relaxation, 128 runs (170 atoms): 118 to 1,296 s each on 16 vCPUs (AMD EPYC, Intel Xeon).", "HSE06 single point, 4 runs (170 atoms): 442 to 1,157 s each on 16 vCPUs (AMD EPYC)."]}